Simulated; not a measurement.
{"material": "amorphous Hf₅₅La₃₆Si₉ oxide", "family": "amorphous high-κ oxides", "design": {"base": "Hf", "second": "Si", "second_percent": 9, "third": "La", "third_percent": 36, "fourth": null, "fourth_percent": 0, "nitrogen": 0}, "nominal_atomic_percent": {"Hf": 19.5, "La": 12.77, "O": 64.54, "Si": 3.19}, "method": "One cell of this glass, which learned potentials quenched from the melt and DFT then relaxed. One cell's values scatter about the glass's. Springs kept the hot anions from pairing. So fast a quench leaves more disorder than a real glass has, and the composition may really crystallise or unmix. VASP then calculated the cells in r²SCAN+rVV10 at one k-point, without spin. A cell counts as relaxed if no force is over 0.15 eV/Å. A learned potential proposes how the ions follow a strain or a field, and directions in which it slides are pinned. That can leave one cell's modulus a fifth too high. The moduli are Voigt's averages, an upper bound. Neighbours are counted within 1.32 times the cation's usual distance to its three nearest anions, and their means are over the cations. The mean bond length averages each kind of bond's median. The formation energy is from the elements' crystals and molecules, whose runs had their own cutoff and k-meshes, with no correction. The electrons' responses are plain r²SCAN's. The spectrum is of independent electrons on a finer mesh, with the empty bands raised by HSE06's shift. Tauc's line is fitted where α is 30,000 to 200,000 per cm, and no gap is given where it ends well below the cells' lowest transitions. The index is at 633 nm, from ε∞ in a finite field, with that spectrum's dispersion.", "check_against_measurements": {"summary": "Against measurements on dense films and bulk glasses of oxides and oxynitrides, this method's mean error, and its root-mean-square error in a change, were: density 1% low and 5% (45 cases); Young's modulus 18% low and 21% (29 cases); index 1% high and 3% (34 cases); dielectric constant κ 3% low and 37% (76 cases); Tauc gap 13% low and 23% (31 cases, and 1 with no value). Over amorphous materials of all sorts, they were 1% high and 2% for 50 bond lengths, and 1% high and 13% for 53 coordination numbers. No formation energy or thermal conductivity was compared.", "properties": {"density": {"bar": "met", "least_change_taken_as_resolved": "12%"}, "Young's modulus": {"bar": "missed, with an error in a change of 21% (23% among films), against a bar of 11% and 64% for predicting no change", "least_change_taken_as_resolved": "26%"}, "refractive index": {"bar": "missed, with an error in a change of 4.1% among films, against a bar of 3.5% and 19% for predicting no change", "least_change_taken_as_resolved": "7%"}, "dielectric constant κ": {"bar": "missed, with an error in a change of 37% (45% among films), against a bar of 15% and 90% for predicting no change", "least_change_taken_as_resolved": "57%"}, "Tauc gap": {"bar": "missed, with an error in a change of 23%, against a bar of 9% and 39% for predicting no change", "least_change_taken_as_resolved": "26%"}, "mean bond length": {"bar": "missed, with an error in a change of 2.7% among films, against a bar of 2% and 22% for predicting no change", "least_change_taken_as_resolved": "4%"}, "mean coordination number": {"bar": "missed, with an error in a change of 13% (15% among films), against a bar of 10% and 69% for predicting no change", "least_change_taken_as_resolved": "17%"}}}, "known_limit": "In the comparison with measurements, five of nine films with much La or Zr had a calculated κ of 1.6 to 1.8 times the measured one, though two of LaLuO₃ had a third too little. So a rise in κ that comes from adding either may not be real.", "atoms_in_the_cell": {"Hf": 20, "La": 12, "O": 64, "Si": 3}, "density_g_per_cm3": 7.718, "youngs_modulus_gpa": 103.037, "mean_coordination": 6.286, "mean_bond_length_angstrom": 2.236, "formation_energy_ev_per_atom": -3.689, "bulk_modulus_gpa": 91.785, "shear_modulus_gpa": 39.24, "failures": [], "structure_from_the_learned_potential": {"cubic_cell_side_angstrom": 11.131, "positions_angstrom": {"Hf": [[0.851, 4.372, 0.634], [9.941, 9.163, 2.32], [4.316, 6.486, 9.212], [4.346, 11.001, 10.92], [5.483, 9.851, 7.971], [10.302, 4.098, 6.776], [4.704, 5.066, 1.177], [1.617, 4.671, 3.736], [2.298, 9.708, 8.642], [9.965, 6.711, 4.36], [1.774, 4.272, 8.835], [4.014, 10.044, 4.843], [6.664, 8.241, 5.256], [9.059, 2.868, 3.592], [7.753, 2.039, 8.509], [10.906, 1.601, 8.952], [1.037, 9.509, 4.658], [6.344, 1.092, 5.78], [7.274, 10.743, 3.181], [0.582, 1.327, 4.236]], "La": [[0.997, 0.41, 0.814], [2.781, 8.282, 1.499], [8.652, 5.42, 1.366], [1.77, 6.991, 6.633], [2.846, 1.452, 6.848], [8.675, 10.264, 10.257], [6.382, 8.181, 0.962], [6.235, 4.445, 6.429], [10.893, 7.353, 10.173], [4.276, 2.072, 2.956], [9.335, 9.916, 6.538], [8.159, 6.895, 8.365]], "O": [[2.487, 0.336, 4.566], [4.055, 8.373, 8.585], [1.177, 0.256, 8.434], [7.57, 2.561, 6.523], [6.466, 0.841, 1.61], [6.056, 3.28, 8.583], [10.757, 2.136, 2.649], [2.782, 8.838, 3.801], [1.374, 7.969, 8.719], [3.408, 2.957, 8.519], [0.28, 5.405, 7.969], [1.745, 5.57, 10.499], [0.892, 2.895, 7.556], [6.355, 8.881, 3.381], [8.627, 5.121, 6.834], [5.693, 3.236, 1.173], [0.276, 5.379, 5.217], [4.636, 0.033, 6.47], [10.33, 5.169, 11.008], [7.575, 1.912, 10.545], [11.028, 8.188, 5.762], [5.303, 0.219, 3.954], [10.351, 2.647, 5.22], [4.845, 4.456, 3.319], [4.303, 6.761, 2.547], [0.527, 10.647, 2.95], [4.884, 8.698, 6.041], [0.228, 8.011, 3.329], [2.299, 9.5, 6.438], [10.335, 0.8, 10.665], [4.538, 9.568, 1.255], [2.452, 9.946, 10.74], [8.535, 7.528, 5.485], [4.94, 2.558, 5.605], [8.392, 7.386, 10.705], [6.47, 5.862, 1.154], [7.184, 10.314, 5.374], [8.198, 2.982, 1.719], [10.846, 9.276, 0.51], [6.065, 9.911, 10.051], [0.159, 5.139, 2.444], [3.213, 0.941, 1.236], [4.262, 6.907, 0.048], [0.999, 2.903, 10.339], [9.282, 0.541, 8.283], [3.083, 5.546, 7.942], [7.085, 8.684, 7.421], [9.012, 7.373, 2.649], [5.983, 6.097, 8.298], [7.627, 1.54, 4.076], [6.708, 0.442, 7.804], [9.647, 8.775, 8.658], [0.059, 11.096, 5.605], [1.958, 2.852, 4.382], [9.164, 10.237, 3.799], [3.02, 5.85, 4.651], [4.393, 4.476, 10.288], [2.593, 4.315, 1.873], [9.548, 3.099, 8.437], [5.702, 6.372, 4.908], [3.897, 10.97, 8.849], [8.154, 9.849, 1.449], [4.862, 1.745, 10.366], [8.918, 4.84, 3.862]], "Si": [[4.724, 3.063, 9.499], [4.501, 5.924, 3.918], [6.966, 2.223, 0.905]]}}, "structure_relaxed_by_dft": {"cubic_cell_side_angstrom": 11.093, "positions_angstrom": {"Hf": [[0.822, 4.316, 0.659], [9.921, 9.124, 2.314], [4.259, 6.47, 9.18], [4.324, 10.959, 10.884], [5.446, 9.831, 7.92], [10.27, 4.073, 6.756], [4.667, 5.055, 1.158], [1.594, 4.646, 3.739], [2.292, 9.663, 8.605], [9.928, 6.688, 4.368], [1.76, 4.233, 8.818], [4.062, 10.001, 4.757], [6.656, 8.233, 5.268], [9.051, 2.872, 3.554], [7.72, 2.047, 8.469], [10.851, 1.581, 8.928], [1.057, 9.473, 4.651], [6.324, 1.11, 5.758], [7.267, 10.733, 3.173], [0.601, 1.314, 4.186]], "La": [[0.988, 0.398, 0.775], [2.7, 8.252, 1.485], [8.606, 5.429, 1.366], [1.774, 6.949, 6.6], [2.82, 1.413, 6.809], [8.584, 10.186, 10.182], [6.31, 8.166, 0.999], [6.175, 4.443, 6.406], [10.881, 7.295, 10.117], [4.246, 2.097, 2.942], [9.331, 9.891, 6.519], [8.124, 6.873, 8.345]], "O": [[2.516, 0.299, 4.517], [4.057, 8.357, 8.552], [1.152, 0.233, 8.422], [7.553, 2.582, 6.49], [6.444, 0.847, 1.608], [6.032, 3.288, 8.561], [10.775, 2.171, 2.583], [2.785, 8.766, 3.804], [1.46, 7.876, 8.727], [3.376, 2.912, 8.5], [0.275, 5.379, 7.955], [1.733, 5.512, 10.486], [0.873, 2.867, 7.527], [6.256, 8.907, 3.413], [8.601, 5.111, 6.816], [5.663, 3.238, 1.15], [0.277, 5.349, 5.218], [4.629, 0.017, 6.406], [10.276, 5.118, 10.969], [7.543, 1.894, 10.495], [10.999, 8.153, 5.745], [5.32, 0.28, 3.934], [10.337, 2.638, 5.172], [4.883, 4.456, 3.309], [4.312, 6.76, 2.533], [0.529, 10.607, 2.93], [4.876, 8.683, 6.048], [0.235, 7.964, 3.328], [2.289, 9.452, 6.436], [10.254, 0.737, 10.624], [4.471, 9.56, 1.305], [2.464, 9.913, 10.695], [8.511, 7.513, 5.51], [4.905, 2.562, 5.625], [8.365, 7.434, 10.675], [6.439, 5.849, 1.059], [7.173, 10.295, 5.36], [8.174, 2.988, 1.694], [10.928, 9.136, 0.55], [6.017, 9.87, 10.048], [0.147, 5.145, 2.441], [3.185, 0.968, 1.224], [4.194, 6.897, 0.054], [0.965, 2.851, 10.318], [9.233, 0.539, 8.227], [3.077, 5.489, 7.895], [7.086, 8.696, 7.42], [8.946, 7.365, 2.68], [5.942, 6.095, 8.281], [7.632, 1.549, 4.062], [6.661, 0.46, 7.781], [9.668, 8.73, 8.605], [0.115, 11.081, 5.595], [1.989, 2.824, 4.363], [9.159, 10.209, 3.807], [3.016, 5.813, 4.631], [4.348, 4.463, 10.243], [2.591, 4.317, 1.887], [9.512, 3.094, 8.425], [5.685, 6.381, 4.908], [3.869, 10.953, 8.787], [8.142, 9.825, 1.45], [4.857, 1.729, 10.335], [8.887, 4.831, 3.848]], "Si": [[4.697, 3.044, 9.468], [4.499, 5.918, 3.903], [6.935, 2.225, 0.885]]}}, "run_times": ["melt and quench on the learned potential PET-MAD-S 1.6 (with VASP's single points, to correct its pressure), 6 runs (96 to 104 atoms): 3,514 to 8,204 s each on 4 vCPUs (AMD EPYC, Intel Xeon).", "r²SCAN+rVV10 relaxation in VASP, 6 runs (96 to 104 atoms): 455 to 2,684 s each on 16 vCPUs (AMD EPYC).", "r²SCAN response to a field in VASP, 4 runs (96 to 104 atoms): 1,326 to 2,644 s each on 16 vCPUs (AMD EPYC, Intel Xeon).", "r²SCAN+rVV10 force constants in VASP, 4 runs (96 to 104 atoms): 933 to 1,896 s each on 16 vCPUs (AMD EPYC, Intel Xeon).", "r²SCAN+rVV10 elastic constants in VASP, 6 runs (96 to 104 atoms): 1,848 to 3,546 s each on 16 vCPUs (AMD EPYC, Intel Xeon).", "HSE06 levels in VASP, 4 runs (96 to 104 atoms): 407 to 767 s each on 16 vCPUs (AMD EPYC).", "r²SCAN optical spectrum in VASP, 4 runs (96 to 104 atoms): 986 to 3,045 s each on 16 vCPUs (AMD EPYC)."]}